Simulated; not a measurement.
{"formula": "HfVRu2", "space_group": "Fm-3m", "property": "plasma frequency and Fermi velocity", "method": {"name": "r²SCAN", "program": "Our DFT code and BoltzTraP2 26.3.1", "known_error": "In our tests on 28 metals, its plasma frequencies missed the measured ones by 13% in the median and were mostly too high, most of all in the magnets Fe and FeSn, at 1.7 and 2.6 times the measured."}, "notes": ["BoltzTraP2 interpolated the bands from 1352 irreducible k-points. The sums over the Fermi surface are at 300 K, without spin–orbit coupling, averaged over magnetic domains. The plasma frequency is Drude's, unscreened. All electrons are taken to have one mean free path λ, which isn't calculated. Correlations that make electrons heavier are left out.", "These are the figures of the magnetic order that is given, and can change much with that order.", "The remaining notes are on the crystal's structure and ground state.", "r²SCAN can give a metal moments that are too large, or that the real one lacks, and can choose the wrong order."], "caution": "The crystal's structure or ground state is in some doubt; see the notes after the results.", "structure": {"cell": {"a": 6.245}, "sites": [["Hf", "4a", 0, 0, 0], ["V", "4b", 0.5, 0.5, 0.5], ["Ru", "8c", 0.25, 0.25, 0.25]], "relaxed_in": "r²SCAN", "starting_structure": "a calculated one from the Alexandria database"}, "values": {"plasma_frequency_eV": 3.4, "rms_fermi_velocity_1e5_m_per_s": 4.0, "resistivity_times_mean_free_path_1e-16_ohm_m2": 19.5}, "ground_state": {"method": "r²SCAN", "program": "our DFT code", "energy_above_hull_meV_per_atom": 98, "magnetic_order": "antiferromagnetic"}, "repeats": [{"of": "a sum over the Fermi surface", "report": ["Fermi surface at 300 K, on the structure that our DFT code relaxed, by BoltzTraP2 on VASP's bands in r²SCAN without spin–orbit coupling, averaged over magnetic domains.", "The plasma frequency is 3.37 eV in all directions. The root-mean-square velocity is 4.00 × 10⁵ m/s. On its own k-mesh and at 300 K, this sum has 0.41 states per eV and atom at the Fermi level.", "With one mean free path for all electrons, the resistivity times that path is 19.7 × 10⁻¹⁶ Ω m² in all directions.", "Each run chooses its own uniform k-mesh, which here has 6,615 points, so part of any difference from another run may be the mesh's."], "run_times": {"this_calculation": ["BoltzTraP2, band interpolation and Boltzmann transport, 4 runs (16 atoms): from 6 s (20 bands, 38 irreducible k-points) to 13 s (22 bands, 528 irreducible k-points) on 4 vCPUs (AMD EPYC), summing to 37 s."]}}], "notes_on_the_results": {"notes": ["On their own k-mesh, these sums have 0.42 states per eV and atom at the Fermi level.", "The remaining notes are on the crystal's structure and ground state.", "In its magnetic order, a distortion strains the crystal by up to 0.9%, which is averaged out in the structure that is given."]}, "run_times": {"this_property": ["Our DFT code, r²SCAN single point with band energies, 13 runs (16 atoms, 864 k-points, spin-polarised): from 34 s (bands at 38 k-points) to 3.3 min (bands at 320 k-points) on 16 vCPUs, summing to 21 min.", "BoltzTraP2, band interpolation and Boltzmann transport, 5 runs (16 atoms): from 6 s (20 bands, 38 irreducible k-points) to 36 s (22 bands, 1,352 irreducible k-points) on 4 vCPUs (Intel Xeon), summing to 80 s.", "Together these used 5.7 vCPU-hours."]}}